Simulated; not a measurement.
{"formula": "RbFe2Cl8", "space_group": "C2/m", "property": "orbital make-up of the electronic states", "method": {"name": "r²SCAN+U+rVV10 (U = 2.5 eV on Fe), with Löwdin's projections of the states", "program": "our DFT code", "known_error": "In our tests on eleven compounds of Cr to Ni, VASP's U, which acts on other orbitals than our DFT code's, gave the d states 1 to 9 points more of the valence edge, in one made the lowest empty state another band's, and moved the d states' centre up by up to 0.4 eV and the anion's p down by up to 0.6 in the five where those were compared, while another choice of orbitals often changes a share by 10 to 60% of itself."}, "notes": ["Our DFT code projects the states on free atoms' orbitals, made orthogonal by Löwdin's method, and our own script averages over energy, so counts and shares are approximate.", "A shell's centre is the mean energy of the middle 80% of its filled states, over all its element's atoms, and its marks are the means around their 10% and 90% points. Its count includes its share of the bonds, so a formally empty shell has one too.", "Energies are from the Fermi level, and states are counted down to −12 eV, or −17 for Rb 4p and Cl 3p. A shell may have gaps between its marks, so its centre is a mean and needn't be a level. Weight in a distant band can pull a mark far out, and the centre too.", "The U lowers the filled states of the shell that it acts on and raises the empty ones, so these figures depend on its size.", "Densities of states are of both spins, and are converged to about 5%, except beside narrow peaks and in dips. Those at the Fermi level are averaged over about 0.1 eV, so beside a steep edge they take in its tail.", "The empty d shell of Rb isn't projected on, though those of Ca, Sr and Ba are. So the other atoms' figures take in part of that weight, and can read up to about a fifth higher than they would beside one of those three.", "The rest of the states lies in shells that aren't named, such as most elements' outer s, or in no orbital, as between the atoms. Most metals' empty p shells aren't projected on, so their neighbours' counts and shares take in part of that weight.", "These states are calculated without spin–orbit coupling, which would split Rb 4p.", "The remaining notes are on the crystal's structure and ground state.", "r²SCAN+U+rVV10 can choose the wrong magnetic order, or give one to a crystal that really has none."], "caution": "The crystal's structure or ground state is in some doubt; see the notes after the results.", "structure": {"cell": {"a": 13.062, "b": 6.225, "c": 8.411, "beta": 111.8}, "sites": [["Rb", "2a", 0, 0, 0], ["Fe", "4i", 0.2018, 0, 0.674], ["Cl", "4i", 0.1773, 0, 0.4031], ["Cl", "4i", 0.3767, 0, 0.8391], ["Cl", "8j", 0.1132, 0.2624, 0.7436]], "relaxed_in": "r²SCAN+U+rVV10 (U = 2.5 eV on Fe)", "starting_structure": "a calculated one from the Alexandria database"}, "values": {"filled_shells": {"Rb 4p": {"electrons_per_atom": 6.0, "centre_eV": -8.64, "lower_mark_eV": -8.7, "upper_mark_eV": -8.6}, "Fe 3d": {"electrons_per_atom": 5.8, "centre_eV": -5.33, "lower_mark_eV": -6.1, "upper_mark_eV": -1.5}, "Cl 3p": {"electrons_per_atom": 5.5, "centre_eV": -1.56, "lower_mark_eV": -3.3, "upper_mark_eV": -0.5}}, "states_at_the_fermi_level_per_eV_per_atom": 0.11, "mean_states_per_eV_per_atom_in_ranges_from_the_fermi_level": {"−1.5 to 0 eV": 1.38, "−0.3 to 0 eV": 0.24, "0 to 0.3 eV": 0.11, "0 to 1.5 eV": 0.061}, "shares_at_the_fermi_level_percent": {"Cl 3p": 92, "Fe 3d": 6, "the rest": 2}, "states_at_the_fermi_level_per_eV_per_atom_of_its_element": {"Fe 3d": 0.036, "Cl 3p": 0.14}}, "ground_state": {"method": "r²SCAN+U+rVV10", "program": "our DFT code", "energy_above_hull_meV_per_atom": 98, "magnetic_order": "antiferromagnetic"}, "notes_on_the_results": {"notes": ["Within 1.5 eV of the Fermi level the density of states, per eV and atom and averaged over about 0.1 eV, is highest (2.39) at −0.45 eV. It stays above half of that from −1.03 to −0.28 eV. Within 1.5 eV of the Fermi level it is lowest (0.000) at the upper end of that range.", "The remaining notes are on the crystal's structure and ground state.", "The electrons with a U may settle in several states, and this is the lowest that a search found in this cell.", "The ground state's Fermi level lies about 0.6 eV below a gap of about 1.9 eV, with 1 hole between them for every 11 atoms.", "The crystal comes out as a metal with its U, which suits insulators: a U favours moments, and an order of charges or orbitals that would open a gap can be missed."]}, "run_times": {"this_property": ["Our DFT code, r²SCAN+U+rVV10 single point with density of states (11 atoms, 245 k-points, 1,296-point k-mesh for the density of states, spin-polarised): 3.2 min on 16 vCPUs (AMD EPYC)."]}}